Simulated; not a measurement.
{"material": "amorphous As₄₀Te₃₉Se₂₁", "family": "infrared chalcogenide glasses", "design": {"base": "As", "second": "Te", "second_percent": 39, "third": "Se", "third_percent": 21, "fourth": null, "fourth_percent": 0}, "nominal_atomic_percent": {"As": 40.0, "Se": 21.0, "Te": 39.0}, "method": "One cell of this glass, which learned potentials quenched from the melt and DFT then relaxed. One cell's values scatter about the glass's. The melts were cooled under a load, which was chosen to bring six trial glasses near their measured densities. So fast a quench leaves more disorder than a real glass has, and the composition may really crystallise or unmix. VASP then calculated the cells in r²SCAN+rVV10 at one k-point, without spin. A cell counts as relaxed if no force is over 0.15 eV/Å. A learned potential proposes how the ions follow a strain or a field, and directions in which it slides are pinned. That can leave one cell's modulus a fifth too high. The moduli are Voigt's averages, an upper bound. Neighbours are counted within 0.4 Å of the sum of their covalent radii but not across four-membered rings, and their means are over the atoms. The mean bond length averages each kind of bond's median. The formation energy is from the elements' crystals and molecules, whose runs had their own cutoff and k-meshes, with no correction. The electrons' responses are plain r²SCAN's. The spectrum is of independent electrons on a finer mesh, with the empty bands raised by HSE06's shift. Tauc's line is fitted where α is 100,000 to 400,000 per cm. The index is at 1550 nm, from that spectrum alone. The index leaves out the defects' absorption, below the Tauc gap or under 0.25 eV in r²SCAN. A nearly gapless cell's index can be a fifth from the others'.", "check_against_measurements": {"summary": "Against measurements on chalcogenide films and glasses, this method's mean error, and its root-mean-square error in a change, were: density 3% low and 4% (32 cases, and 1 with no value); Young's modulus 14% low and 20% (32 cases); index 7% high and 11% (18 cases); dielectric constant κ 4% high and 24% (8 cases, and 2 with no value); Tauc gap 22% low and 29% (27 cases). Over amorphous materials of all sorts, they were 1% high and 2% for 50 bond lengths, and 1% high and 13% for 53 coordination numbers. Between like materials the Tauc gap did no better than predicting no change. There were too few cases to judge dielectric constant κ. No formation energy or thermal conductivity was compared.", "properties": {"density": {"bar": "met", "least_change_taken_as_resolved": "10%"}, "Young's modulus": {"bar": "missed, with an error in a change of 20%, against a bar of 13% and 44% for predicting no change", "least_change_taken_as_resolved": "22%"}, "refractive index": {"bar": "missed, with an error in a change of 11%, against a bar of 3.5% and 22% for predicting no change", "least_change_taken_as_resolved": "13%"}, "mean bond length": {"bar": "missed, with an error in a change of 2.7% among films, against a bar of 2% and 22% for predicting no change", "least_change_taken_as_resolved": "4%"}, "mean coordination number": {"bar": "missed, with an error in a change of 13% (15% among films), against a bar of 10% and 69% for predicting no change", "least_change_taken_as_resolved": "17%"}}, "failed": {"Tauc gap, between like materials": "an error in a change of 29%, against a bar of 9% and 24% for predicting no change"}}, "atoms_in_the_cell": {"As": 40, "Se": 21, "Te": 39}, "density_g_per_cm3": 5.209, "youngs_modulus_gpa": 20.489, "mean_coordination": 2.46, "mean_bond_length_angstrom": 2.586, "formation_energy_ev_per_atom": 0.072, "refractive_index": 4.382, "tauc_gap_ev": 0.741, "bulk_modulus_gpa": 17.213, "shear_modulus_gpa": 7.871, "hse06_gap_between_levels_at_gamma_ev": 0.397, "failures": ["It gave no response to a field. Its gap in r²SCAN is under 0.25 eV, which is too narrow for a finite field."], "structure_from_the_learned_potential": {"cubic_cell_side_angstrom": 14.467, "positions_angstrom": {"As": [[6.863, 6.681, 11.622], [13.768, 13.026, 1.989], [5.137, 5.033, 0.017], [9.571, 9.192, 10.532], [3.022, 5.798, 7.461], [10.189, 6.922, 11.318], [4.515, 6.502, 10.913], [1.681, 7.061, 9.12], [7.93, 7.901, 4.933], [6.74, 3.192, 13.934], [8.668, 12.769, 1.522], [9.903, 13.053, 8.588], [3.281, 1.039, 9.327], [13.783, 5.404, 4.736], [11.803, 5.937, 8.218], [6.409, 7.081, 14.02], [3.493, 10.12, 10.652], [5.324, 5.821, 3.322], [6.251, 6.141, 5.589], [0.956, 1.23, 10.213], [12.753, 3.901, 9.28], [6.639, 13.022, 2.883], [13.434, 12.971, 12.469], [6.651, 11.713, 8.305], [0.483, 9.556, 3.873], [10.128, 1.973, 14.275], [6.488, 0.755, 11.399], [7.133, 9.096, 11.109], [3.125, 11.102, 5.548], [8.81, 11.36, 7.171], [12.772, 4.784, 1.199], [13.569, 13.029, 9.035], [0.983, 1.962, 2.115], [12.389, 13.217, 5.437], [14.403, 2.835, 13.198], [1.347, 3.925, 7.796], [5.72, 10.724, 2.815], [8.534, 12.802, 5.188], [3.949, 7.924, 3.177], [2.663, 13.189, 8.556]], "Se": [[13.682, 5.172, 13.43], [11.802, 11.527, 8.417], [0.703, 11.448, 5.334], [11.765, 4.118, 4.688], [3.697, 4.975, 12.581], [12.712, 2.424, 1.112], [4.176, 12.403, 10.262], [0.316, 3.406, 5.68], [1.375, 14.088, 1.478], [5.664, 12.086, 13.563], [1.225, 3.419, 11.161], [12.861, 0.19, 3.536], [13.86, 14.369, 7.026], [0.362, 5.061, 2.506], [11.58, 2.255, 8.031], [3.839, 13.255, 6.445], [3.487, 11.638, 3.224], [1.895, 2.986, 0.155], [2.804, 2.072, 7.213], [12.298, 13.646, 0.074], [14.418, 7.041, 7.53]], "Te": [[7.942, 4.075, 5.585], [2.533, 7.161, 1.079], [7.764, 7.719, 2.364], [3.459, 1.868, 3.262], [12.573, 7.345, 10.304], [1.293, 14.287, 12.427], [9.967, 5.769, 3.616], [6.153, 9.923, 5.334], [0.94, 10.277, 11.399], [13.692, 9.14, 0.391], [2.082, 7.727, 5.07], [4.288, 8.711, 14.068], [11.666, 7.829, 2.776], [12.13, 0.06, 10.736], [1.181, 10.9, 14.148], [7.046, 0.636, 8.029], [9.385, 2.613, 9.63], [3.343, 4.355, 4.378], [9.578, 8.515, 7.99], [6.032, 9.068, 8.735], [5.4, 14.155, 0.835], [9.123, 4.413, 14.279], [10.241, 0.22, 5.907], [4.911, 4.768, 8.948], [4.448, 1.377, 12.929], [6.63, 2.239, 2.188], [2.07, 9.602, 8.492], [10.288, 7.758, 13.867], [9.136, 5.772, 8.599], [9.29, 1.462, 2.327], [11.257, 10.358, 14.025], [9.907, 11.392, 3.421], [8.065, 12.239, 10.463], [8.547, 0.183, 12.962], [12.658, 9.043, 5.054], [6.929, 3.33, 11.145], [11.234, 3.767, 11.461], [6.418, 1.748, 5.596], [7.688, 10.753, 14.386]]}}, "structure_relaxed_by_dft": {"cubic_cell_side_angstrom": 14.534, "positions_angstrom": {"As": [[6.785, 6.625, 11.642], [13.696, 13.106, 2.105], [4.974, 5.034, 14.503], [9.689, 9.082, 10.658], [3.002, 5.746, 7.358], [10.308, 6.808, 11.475], [4.419, 6.513, 10.906], [1.665, 7.078, 9.033], [7.991, 8.177, 4.894], [6.694, 3.235, 13.985], [8.755, 12.798, 1.557], [10.281, 12.652, 8.479], [3.232, 0.985, 9.395], [13.689, 5.286, 4.777], [11.938, 6.205, 8.414], [6.318, 7.036, 14.025], [3.502, 10.116, 10.677], [5.324, 6.089, 3.273], [6.267, 6.466, 5.546], [0.881, 1.09, 10.281], [12.898, 3.891, 9.302], [6.741, 13.138, 2.933], [13.524, 12.893, 12.696], [6.895, 11.622, 8.343], [0.453, 9.783, 3.898], [10.192, 2.3, 14.396], [6.66, 0.697, 11.468], [7.205, 9.044, 11.159], [3.102, 11.266, 5.533], [8.962, 11.096, 7.08], [13.001, 4.722, 1.262], [13.713, 12.993, 9.095], [0.959, 2.06, 2.191], [12.132, 13.362, 5.524], [0.062, 2.82, 13.297], [1.296, 3.911, 7.814], [5.72, 10.875, 2.86], [8.451, 12.634, 5.194], [3.822, 8.112, 3.05], [2.759, 13.191, 8.613]], "Se": [[13.936, 5.164, 13.577], [12.212, 11.187, 8.567], [0.693, 11.678, 5.398], [11.718, 4.008, 4.391], [3.61, 4.928, 12.523], [12.997, 2.34, 1.079], [4.289, 12.376, 10.292], [0.175, 3.314, 5.755], [1.242, 14.18, 1.705], [5.902, 12.442, 13.531], [1.103, 3.366, 11.105], [12.665, 0.216, 3.618], [13.656, 14.407, 7.102], [0.44, 5.08, 2.638], [11.68, 2.403, 7.944], [3.945, 13.327, 6.525], [3.537, 11.897, 3.236], [2.055, 2.882, 0.218], [2.576, 1.9, 7.252], [12.298, 13.71, 0.147], [14.411, 7.012, 7.495]], "Te": [[7.795, 4.31, 5.369], [2.485, 7.227, 0.934], [7.783, 7.868, 2.351], [3.541, 1.955, 3.283], [12.759, 7.266, 10.693], [1.263, 14.327, 12.532], [9.961, 5.89, 3.47], [6.044, 9.972, 5.361], [0.984, 10.35, 11.452], [13.76, 9.234, 0.343], [2.0, 7.838, 4.949], [4.272, 8.749, 14.017], [11.9, 7.796, 2.803], [12.123, 14.28, 10.848], [1.167, 11.057, 14.193], [7.251, 0.95, 7.854], [9.576, 2.565, 9.65], [3.543, 4.409, 4.571], [9.876, 8.329, 8.109], [6.168, 9.049, 8.761], [5.369, 14.263, 0.888], [8.942, 4.593, 14.443], [9.829, 0.289, 5.856], [4.867, 4.771, 8.925], [4.563, 1.265, 12.916], [6.766, 2.321, 2.254], [2.12, 9.615, 8.483], [10.401, 7.748, 13.972], [9.271, 5.558, 8.631], [9.394, 1.536, 2.287], [11.275, 10.394, 14.057], [9.962, 11.378, 3.463], [8.475, 12.26, 10.366], [8.564, 0.411, 13.347], [12.703, 9.267, 5.043], [7.058, 3.277, 11.154], [11.463, 3.667, 11.487], [5.759, 2.466, 6.131], [7.756, 10.895, 14.451]]}}, "run_times": ["melt and quench on a learned NEP in LAMMPS, and an anneal on PET-MAD-S 1.6, 6 runs (100 atoms): 1,107 to 1,363 s each on 4 vCPUs (AMD EPYC).", "r²SCAN+rVV10 relaxation in VASP, 6 runs (100 atoms): 658 to 3,613 s each on 16 vCPUs (AMD EPYC, Intel Xeon).", "r²SCAN response to a field in VASP, with no result, 2 runs: 78 to 115 s each on 16 vCPUs (AMD EPYC, Intel Xeon).", "r²SCAN+rVV10 elastic constants in VASP, 6 runs (100 atoms): 917 to 1,570 s each on 16 vCPUs (AMD EPYC).", "HSE06 levels in VASP, 4 runs (100 atoms): 219 to 380 s each on 16 vCPUs (AMD EPYC).", "r²SCAN optical spectrum in VASP, 4 runs (100 atoms): 401 to 1,060 s each on 16 vCPUs (AMD EPYC, Intel Xeon).", "r²SCAN response to a field in VASP, 2 runs (100 atoms): 4,396 to 6,407 s each on 16 vCPUs (AMD EPYC).", "r²SCAN+rVV10 force constants in VASP, 2 runs (100 atoms): 846 to 1,092 s each on 16 vCPUs (AMD EPYC)."]}